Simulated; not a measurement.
{"formula": "HfVFe", "space_group": "Amm2", "property": "magnetocrystalline anisotropy and orbital moments", "method": {"name": "r²SCAN with spin–orbit coupling, in the projected form, by second variation, summed by tetrahedra, without the spins' canting", "program": "dft", "known_error": "On 20 ferromagnetic metals in our tests, given their measured structures and orders, it had the measured easy direction for 16 and the anisotropy constant within a factor of two for 10, but another order can reverse its sign. r²SCAN has no unique form for spins that can tilt. On 60 random magnets with small cells, in the DFT code but with smearing, older PAW data and coarser k-meshes, the spin–orbit part in its multicollinear form, which we trust less, differed from the projected form's by a median of 21%, and had the other sign for 6."}, "notes": ["The anisotropy field is 2K/M, the magnetic hardness is √(K/μ₀M²), and the bound on the energy product is for a coercivity as large as that field.", "With so heavy an element, second variation can be a third off a self-consistent result.", "The anisotropy is for 0 K, and includes the dipolar energy. We haven't tested the orbital moments against measurements.", "The remaining notes are on the crystal's structure and ground state.", "r²SCAN puts the magnetic metals Cr, Fe and Co too low in energy beside many of their compounds, so one that has been made can seem unstable, most of all where that element is among its competing phases.", "r²SCAN can give a metal moments that are too large, or that the real one lacks, and can choose the wrong order."], "structure": {"cell": {"a": 8.275, "b": 5.079, "c": 8.712}, "sites": [["Hf", "4c", 0.1909, 0, 0], ["Hf", "4c", 0.3175, 0, 0.3315], ["V", "4c", 0.2538, 0, 0.6644], ["V", "4d", 0, 0.2444, 0.2576], ["Fe", "2a", 0, 0, 0.5016], ["Fe", "2b", 0.5, 0, 0.8359], ["Fe", "4e", 0.5, 0.244, 0.0801]], "relaxed_in": "r²SCAN", "starting_structure": "a guess, made by putting other elements into another crystal's structure, and relaxing or resizing it with learned potentials"}, "values": {"anisotropy_constant_MJ_per_m3": 6.01, "anisotropy_energy_meV_per_magnetic_atom": 1.1, "easy_axis": "a", "hard_axis": "c", "direction_is_clear_of_the_k_point_error": true, "anisotropy_field_T": 73, "magnetic_hardness_parameter": 13.32, "bound_on_the_energy_product_kJ_per_m3": 8, "spin_magnetisation_T": 0.21, "orbital_moments_μB": {"spins along a": {"Hf1": 0.005, "Hf2": -0.022, "V1": -0.093, "V2": -0.014, "Fe1": 0.035, "Fe2": 0.045, "Fe3": 0.045}, "spins along b": {"Hf1": -0.007, "Hf2": -0.024, "V1": -0.037, "V2": -0.013, "Fe1": 0.029, "Fe2": 0.038, "Fe3": 0.055}}}, "ground_state": {"method": "r²SCAN", "program": "dft", "energy_above_hull_meV_per_atom": 10, "magnetic_order": "ferrimagnetic"}, "notes_on_the_results": {"notes": ["In the calculated order, spins are parallel out to 2.48 Å, and opposed in all of the Fe3–V1 pairs at 2.53 Å and in all of the Fe2–V1 pairs at 2.53 Å. An element's sites are numbered as they come in the structure. The real crystal's pattern can be another.", "Spin–orbit coupling is added to the collinear state by second variation. In r²SCAN the spin moments within atomic spheres are Hf1 −0.15, Hf2 −0.30, V1 −1.12, V2 −0.15, Fe1 1.68, Fe2 2.29, Fe3 2.29 μB. The magnetic atoms are taken to be those of V1, Fe1, Fe2 and Fe3.", "The easiest direction is a. Spins along b cost 1.15 meV per magnetic atom more, and along c, the hardest, 1.43. The barrier between the first two is K = 6.01 MJ/m³, to within about 0.30 from the k-points and how they are summed.", "In meV per magnetic atom, the energy along b less that along a is made of +1.08 from spin–orbit coupling in second variation with smearing, +0.11 from removing the smearing and −0.04 from the dipolar fields between the atoms (without a sample's shape). Half the change in each element's spin–orbit energy is Hf +0.92, V +0.00, Fe +0.08. That splits what two elements cause together equally between them, and would add up to the first part if second order were exact.", "Orbital moments are means over a site's atoms, projected on orthogonalised (Löwdin) atomic orbitals, in second variation, and positive where parallel to the atom's spin.", "The dipolar part is summed over the spin density of the run without spin–orbit coupling. It leaves out each atom's field on itself, taking an atom to be all the points that lie nearest to it. With touching spheres as the atoms, it would be −0.05 meV per magnetic atom, in place of −0.04.", "In its projected form, r²SCAN sees the spin density only along the direction that is being tested, so a tilt of the spins away from that direction has no exchange field. Symmetry lets the spins cant when they lie along some of these directions. The projected form leaves out the energy of that canting, which can exceed the whole anisotropy, and reverse its sign.", "The finest k-mesh has 2,048 points. The directions' energies are summed on it by tetrahedra, which have no smearing but converge more slowly with the k-mesh. The density, the spin and orbital moments and the elements' shares have a Gaussian smearing of 0.1 eV. The PAW data and the cutoff, of 561 eV, are the defaults of the DFT code.", "The remaining notes are on the crystal's structure and ground state.", "Another structure of this formula, one from Alexandria in space group Imma, lies 10 meV per atom below the crystal."]}, "run_times": {"this_property": ["r²SCAN single point (12 atoms, 256 k-points, spin-polarised): 3.6 min on 8 vCPUs (Intel Xeon).", "NumPy and SciPy, dipolar sum over the spin density: 12 s on 8 vCPUs (Intel Xeon).", "r²SCAN single point with force-theorem magnetic anisotropy, continued from the converged state (12 atoms, 256 k-points, 2,048-point k-mesh for the non-self-consistent bands, spin-polarised): 28 min on 8 vCPUs (Intel Xeon).", "Together these used 4.3 vCPU-hours."]}}